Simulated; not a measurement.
{"formula": "Y10In3Sn3", "space_group": "P-62m", "property": "plasma frequency and Fermi velocity", "method": {"name": "r²SCAN", "program": "The DFT code and BoltzTraP2 26.3.1", "known_error": "In our tests on 28 metals, its plasma frequencies missed the measured ones by 13% in the median and were mostly too high, most of all in the magnets Fe and FeSn, at 1.7 and 2.6 times the measured."}, "notes": ["BoltzTraP2 interpolated the bands from 297 irreducible k-points. The sums over the Fermi surface are at 300 K, without spin–orbit coupling. The plasma frequency is Drude's, unscreened. All electrons are taken to have one mean free path λ, which isn't calculated. Correlations that make electrons heavier are left out.", "These are the figures of the magnetic order that is given, and can change much with that order."], "caution": "The crystal's structure or ground state is in some doubt; see the notes after the results.", "structure": {"cell": {"a": 8.964, "c": 6.696}, "sites": [["Y", "3f", 0.2404, 0, 0], ["Y", "3g", 0.7603, 0, 0.5], ["Y", "4h", "1/3", "2/3", 0.2462], ["In", "3f", 0.6027, 0, 0], ["Sn", "3g", 0.397, 0, 0.5]], "relaxed_in": "r²SCAN", "starting_structure": "a calculated one from the Alexandria database"}, "values": {"plasma_frequency_eV": 0.9, "rms_fermi_velocity_1e5_m_per_s": 1.51, "resistivity_times_mean_free_path_1e-16_ohm_m2": 102, "lowest_plasma_frequency_eV": 0.84, "highest_plasma_frequency_eV": 0.93, "resistivity_times_mean_free_path_along_best_axis_1e-16_ohm_m2": 93.3, "resistivity_times_mean_free_path_along_worst_axis_1e-16_ohm_m2": 123, "spin_polarisation_of_current_percent": 13}, "ground_state": {"method": "r²SCAN", "program": "dft", "energy_above_hull_meV_per_atom": 0, "magnetic_order": "ferromagnetic"}, "notes_on_the_results": {"notes": ["The plasma frequency is 0.93 eV in the ab plane and 0.84 along c, with a root mean square of 0.90.", "The resistivity times λ is 93.3 × 10⁻¹⁶ Ω m² in the ab plane and 123 along c, with a harmonic mean of 102.", "The mean plasma frequency is 0.68 eV for the majority spin and 0.60 eV for the minority spin, which add in squares. In these sums the two spins have 0.20 and 0.20 states per eV and atom, with root-mean-square velocities of 1.59 and 1.42 × 10⁵ m/s. With one relaxation time, the current's spin polarisation is 13%, in favour of the majority spin.", "The remaining notes are on the crystal's structure and ground state.", "DFT often gives a metal weak moments that the real one lacks, so this one's may not be real."]}, "run_times": {"this_property": ["r²SCAN single point with band energies, 7 runs (16 atoms, 288 k-points, spin-polarised): from 50 s (bands at 24 k-points) to 3.1 min (bands at 320 k-points) on 16 vCPUs (AMD EPYC), summing to 15 min.", "BoltzTraP2, band interpolation and Boltzmann transport, 4 runs (16 atoms): from 5 s (20 bands, 24 irreducible k-points) to 7 s (20 bands, 297 irreducible k-points) on 4 vCPUs (AMD EPYC), summing to 22 s.", "Together these used 4.0 vCPU-hours."]}}